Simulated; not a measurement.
{"material": "Sb(0001) on BiOCl(001) (matlockite structure)", "family": "metal films on oxides and halides", "design": {"metal": "Sb(0001)", "substrate": "BiOCl(001)"}, "interface": "Sb(0001) on BiOCl(001) (matlockite structure)", "metal_structure": "α-arsenic", "model": "A clean film on a clean face, at 0 K. It is strained to a common cell with at least six of its atoms to a layer, and never to a smaller one or a multiple of that, even where the two lattices match, so it usually meets the face at many different sites. The work of adhesion is the work to part them, or twice the metal's surface energy if that is less. The contact angle follows from it by the Young–Dupré equation.", "method": "r²SCAN+rVV10 with PAW, in the DFT code. The learned potential PET-MAD searched for the face's reconstruction and the film's placing, and DFT relaxed the lowest that it found, with the ceramic's lower half held and the film's outer layers rigid. There is no dipole correction. The metal's surface energy is for the film's own strain, by r²SCAN+rVV10, with its own PAW datasets and a smooth cutoff centred on 300 eV. The crystal was strained in the plane as the film is, and its planes' spacing was relaxed. A slab of eight such planes, with one cell in the plane and so no room to reconstruct, was relaxed along its normal, and counted from that crystal. Left free, its planes had moved sideways by under 0.5 Å. With no strain that method gives 0.29 J/m², against 0.30 at 450 eV in the DFT code. Each material's crystal and the ceramic's surface energy were calculated once beforehand, and aren't among this design's timed runs. The crystals are from the DFT code, and a surface energy whose method isn't given above is from the DFT code.", "check_against_measurements": {"summary": "The work of adhesion was compared with published wetting, mostly read at second hand (Harding 1970, Ogino 1973, Li 1992, Gladkikh 2015, and others). Nearly all is of liquid drops, whose works were divided by 0.78, the median ratio of the liquids' measured tensions to the calculated surface energies. On 46 pairs, changes were 0.73 J/m² off, against 0.84 for predicting none, but changes of substrate alone were no better than predicting none, and Fe, Co and Ni on silica came out about 1 J/m² too low. So the least change is supported only for a change of metal. A single contact angle, fitted to all pairs, does better, at 0.60. Pairs that reacted in the laboratory were left out, though some are allowed here, such as Ti on MgO. The angle was not scored, and the height and the barrier are unchecked. Three pairs that were found later, on Y₂O₃ and BaTiO₃, were missed by 0.4 to 0.6 J/m², and leave those figures nearly as they are. Only 16 of the listed crystals were compared, so the rest are unchecked, as are films of Sb, Bi and compounds.", "properties": {"work of adhesion": {"bar": "missed, with an error in a change of 0.73 J/m² where at most 0.45 was allowed, and 73% of signs right where 80% were needed", "least_change_taken_as_resolved": "0.8 J/m²"}}, "failed": {"a work of adhesion's change between two substrates": "an error in a change of 0.68 J/m², against a bar of 0.45 and 0.60 for predicting no change"}}, "warnings": ["A barrier below about 1 eV may be no barrier at all, since r²SCAN's Fermi level stops near its own conduction edge, which lies up to 0.8 eV below HSE06's.", "There is no spin–orbit coupling, which weakens the bonds of metallic bismuth, and lowers the conduction edge of a compound of lead or bismuth."], "caution": "Some of these results are doubtful; see the notes after them.", "work_of_adhesion_J_per_m2": 0.27, "work_to_part_J_per_m2": 0.27, "work_to_part_before_sides_relax_J_per_m2": 0.28, "work_to_part_by_PET_MAD_J_per_m2": 0.15, "given_back_as_sides_relax_J_per_m2": {"film": 0.0, "ceramic": 0.0}, "contact_angle_degrees": 102, "metal_surface_energy_J_per_m2": 0.34, "ceramic_surface_energy_mean_of_both_faces_J_per_m2": 0.21, "first_layer_above_highest_ceramic_atom_angstrom": 2.94, "first_layer_to_nearest_ceramic_atom": {"Sb–Cl": {"least_angstrom": 3.57, "mean_angstrom": 3.7, "film_atoms": 7, "film_atoms_near_the_least": 7, "near_means_within_angstrom": 0.35}, "Sb–Bi": {"least_angstrom": 4.28, "mean_angstrom": 4.45, "film_atoms": 7, "film_atoms_near_the_least": 6, "near_means_within_angstrom": 0.35}, "Sb–O": {"least_angstrom": 5.58, "mean_angstrom": 5.67, "film_atoms": 7, "film_atoms_near_the_least": 7, "near_means_within_angstrom": 0.35}}, "in_the_top_angstrom_of_a_cell_of_the_bare_face": "1 Cl", "area_angstrom2": 120.9, "film_principal_strains": [0.0371, 0.0264], "angle_as_laid_between_film_shortest_in_plane_bond_and_face_shortest_repeat_degrees": 0.0, "k_mesh": [4, 2, 1], "electron_barrier_with_HSE06_edges_eV": 0.14, "ceramic_HSE06_gap_on_its_mesh_eV": 3.64, "barrier_range_over_the_middle_atoms_eV": 0.04, "barrier_definition": "The bulk's HSE06 conduction edge, lined up on the electrostatic potential at the slab's middle atoms, less the slab's r²SCAN+rVV10 Fermi level. The range is the span of those atoms' line-ups. That span is between single sites of a thin, relaxed slab, and isn't the mean's error. In 173 test designs the innermost atoms alone moved the mean by at most about 0.25 eV.", "crystals": ["BiOCl is indexed in P4/nmm, with a = 3.887 Å, c = 7.375 Å, as DFT relaxed it. It started from the Crystallography Open Database's entry 4509949, which PET-MAD relaxed first.", "Sb is indexed in R-3m, with a = 4.328 Å, c = 11.344 Å, as DFT relaxed it. It started from the Crystallography Open Database's entry 9009655, which PET-MAD relaxed first."], "structure_relaxed_by_PET_MAD": {"cell_angstrom": [[-7.774, 0.0, 0.0], [-3.887, -15.547, 0.0], [0.0, 0.0, 35.85]], "elements": ["Cl", "Cl", "Cl", "Cl", "Cl", "Cl", "Cl", "Cl", "Bi", "Bi", "Bi", "Bi", "Bi", "Bi", "Bi", "Bi", "O", "O", "O", "O", "O", "O", "O", "O", "O", "O", "O", "O", "O", "O", "O", "O", "Bi", "Bi", "Bi", "Bi", "Bi", "Bi", "Bi", "Bi", "Cl", "Cl", "Cl", "Cl", "Cl", "Cl", "Cl", "Cl", "Cl", "Cl", "Cl", "Cl", "Cl", "Cl", "Cl", "Cl", "Bi", "Bi", "Bi", "Bi", "Bi", "Bi", "Bi", "Bi", "O", "O", "O", "O", "O", "O", "O", "O", "O", "O", "O", "O", "O", "O", "O", "O", "Bi", "Bi", "Bi", "Bi", "Bi", "Bi", "Bi", "Bi", "Cl", "Cl", "Cl", "Cl", "Cl", "Cl", "Cl", "Cl", "Sb", "Sb", "Sb", "Sb", "Sb", "Sb", "Sb", "Sb", "Sb", "Sb", "Sb", "Sb", "Sb", "Sb", "Sb", "Sb", "Sb", "Sb", "Sb", "Sb", "Sb", "Sb", "Sb", "Sb", "Sb", "Sb", "Sb", "Sb", "Sb", "Sb", "Sb", "Sb", "Sb", "Sb", "Sb", "Sb", "Sb", "Sb", "Sb", "Sb", "Sb", "Sb"], "positions_angstrom": [[-5.833, -11.664, 5.5], [-5.833, -7.777, 5.5], [-5.833, -3.89, 5.5], [-9.72, -11.664, 5.5], [-1.946, -7.777, 5.5], [-1.946, -3.89, 5.5], [-1.946, -0.003, 5.5], [-5.833, -0.003, 5.5], [-7.775, -9.719, 6.869], [-7.775, -5.833, 6.869], [-7.775, -1.946, 6.869], [-3.888, -9.719, 6.869], [-3.888, -5.833, 6.869], [-3.888, -1.946, 6.869], [-7.775, -13.606, 6.869], [-3.888, -13.606, 6.869], [-7.775, -11.663, 8.122], [-7.775, -7.776, 8.122], [-7.775, -3.889, 8.122], [-3.888, -11.663, 8.122], [-3.888, -7.776, 8.122], [-3.888, -3.889, 8.122], [-3.888, -0.003, 8.122], [-0.002, -0.003, 8.122], [-5.832, -9.719, 8.122], [-5.832, -5.833, 8.122], [-5.832, -1.946, 8.122], [-9.719, -9.719, 8.122], [-1.945, -5.833, 8.122], [-1.945, -1.946, 8.122], [-5.832, -13.606, 8.122], [-9.719, -13.606, 8.122], [-5.833, -11.664, 9.376], [-5.833, -7.777, 9.376], [-5.833, -3.89, 9.376], [-9.719, -11.664, 9.376], [-1.946, -7.777, 9.376], [-1.946, -3.89, 9.376], [-1.946, -0.003, 9.376], [-5.833, -0.003, 9.376], [-7.774, -9.717, 10.712], [-7.774, -5.83, 10.712], [-7.774, -1.943, 10.712], [-3.887, -9.717, 10.712], [-3.887, -5.83, 10.712], [-3.887, -1.943, 10.712], [-7.774, -13.604, 10.712], [-3.887, -13.604, 10.712], [-5.83, -11.661, 13.05], [-5.83, -7.776, 13.052], [-5.829, -3.889, 13.05], [-9.717, -11.66, 13.052], [-1.943, -7.775, 13.05], [-1.944, -3.889, 13.045], [-1.944, -0.0, 13.045], [-5.829, -0.0, 13.05], [-7.776, -9.716, 14.369], [-7.78, -5.832, 14.364], [-7.783, -1.944, 14.36], [-3.889, -9.718, 14.369], [-3.886, -5.833, 14.364], [-3.883, -1.944, 14.359], [-7.773, -13.601, 14.364], [-3.893, -13.602, 14.364], [-7.774, -11.66, 15.646], [-7.772, -7.773, 15.647], [-7.77, -3.886, 15.641], [-3.885, -11.66, 15.646], [-3.888, -7.773, 15.646], [-3.889, -3.886, 15.639], [-3.889, 0.0, 15.639], [0.003, 0.0, 15.641], [-5.83, -9.716, 15.647], [-5.83, -5.83, 15.647], [-5.831, -1.943, 15.642], [-9.717, -9.718, 15.647], [-1.942, -5.832, 15.639], [-1.942, -1.943, 15.634], [-5.829, -13.602, 15.64], [-9.717, -13.604, 15.647], [-5.83, -11.657, 16.882], [-5.83, -7.769, 16.875], [-5.83, -3.882, 16.862], [-9.716, -11.662, 16.875], [-1.944, -7.774, 16.883], [-1.945, -3.885, 16.882], [-1.945, 0.002, 16.881], [-5.83, -0.002, 16.862], [-7.773, -9.728, 18.325], [-7.794, -5.837, 18.328], [-7.807, -1.946, 18.323], [-3.884, -9.712, 18.323], [-3.859, -5.827, 18.307], [-3.849, -1.947, 18.298], [-7.747, -13.612, 18.307], [-3.906, -13.602, 18.327], [-5.789, -6.384, 21.32], [-1.913, -4.137, 21.296], [-5.789, -1.923, 21.309], [-5.793, -10.823, 21.306], [-9.682, -8.569, 21.306], [-5.799, -15.256, 21.297], [-9.677, -13.008, 21.32], [-3.2, -6.356, 22.755], [-7.106, -4.149, 22.743], [-3.201, -1.92, 22.755], [-3.211, -10.79, 22.751], [-7.104, -8.599, 22.751], [-10.992, -15.241, 22.743], [-7.089, -13.037, 22.755], [-8.395, -6.371, 25.058], [-4.508, -4.15, 25.058], [-0.621, -1.929, 25.058], [-8.395, -10.813, 25.058], [-4.508, -8.592, 25.058], [-8.395, -15.255, 25.058], [-4.508, -13.034, 25.058], [-5.804, -6.371, 26.568], [-1.917, -4.15, 26.568], [-5.804, -1.929, 26.568], [-5.804, -10.813, 26.568], [-9.69, -8.592, 26.568], [-5.804, -15.255, 26.568], [-9.69, -13.034, 26.568], [-3.212, -6.371, 28.84], [-7.099, -4.15, 28.84], [-3.212, -1.929, 28.84], [-3.212, -10.813, 28.84], [-7.099, -8.592, 28.84], [-10.986, -15.255, 28.84], [-7.099, -13.034, 28.84], [-8.395, -6.371, 30.35], [-4.508, -4.15, 30.35], [-0.621, -1.929, 30.35], [-8.395, -10.813, 30.35], [-4.508, -8.592, 30.35], [-8.395, -15.255, 30.35], [-4.508, -13.034, 30.35]]}, "structure_relaxed_by_DFT": {"cell_angstrom": [[-7.774, 0.0, 0.0], [-3.887, -15.547, 0.0], [0.0, 0.0, 35.85]], "elements": ["Cl", "Cl", "Cl", "Cl", "Cl", "Cl", "Cl", "Cl", "Bi", "Bi", "Bi", "Bi", "Bi", "Bi", "Bi", "Bi", "O", "O", "O", "O", "O", "O", "O", "O", "O", "O", "O", "O", "O", "O", "O", "O", "Bi", "Bi", "Bi", "Bi", "Bi", "Bi", "Bi", "Bi", "Cl", "Cl", "Cl", "Cl", "Cl", "Cl", "Cl", "Cl", "Cl", "Cl", "Cl", "Cl", "Cl", "Cl", "Cl", "Cl", "Bi", "Bi", "Bi", "Bi", "Bi", "Bi", "Bi", "Bi", "O", "O", "O", "O", "O", "O", "O", "O", "O", "O", "O", "O", "O", "O", "O", "O", "Bi", "Bi", "Bi", "Bi", "Bi", "Bi", "Bi", "Bi", "Cl", "Cl", "Cl", "Cl", "Cl", "Cl", "Cl", "Cl", "Sb", "Sb", "Sb", "Sb", "Sb", "Sb", "Sb", "Sb", "Sb", "Sb", "Sb", "Sb", "Sb", "Sb", "Sb", "Sb", "Sb", "Sb", "Sb", "Sb", "Sb", "Sb", "Sb", "Sb", "Sb", "Sb", "Sb", "Sb", "Sb", "Sb", "Sb", "Sb", "Sb", "Sb", "Sb", "Sb", "Sb", "Sb", "Sb", "Sb", "Sb", "Sb"], "positions_angstrom": [[-5.833, -11.664, 5.5], [-5.833, -7.777, 5.5], [-5.833, -3.89, 5.5], [-9.72, -11.664, 5.5], [-1.946, -7.777, 5.5], [-1.946, -3.89, 5.5], [-1.946, -0.003, 5.5], [-5.833, -0.003, 5.5], [-7.775, -9.719, 6.869], [-7.775, -5.833, 6.869], [-7.775, -1.946, 6.869], [-3.888, -9.719, 6.869], [-3.888, -5.833, 6.869], [-3.888, -1.946, 6.869], [-7.775, -13.606, 6.869], [-3.888, -13.606, 6.869], [-7.775, -11.663, 8.122], [-7.775, -7.776, 8.122], [-7.775, -3.889, 8.122], [-3.888, -11.663, 8.122], [-3.888, -7.776, 8.122], [-3.888, -3.889, 8.122], [-3.888, -0.003, 8.122], [-0.002, -0.003, 8.122], [-5.832, -9.719, 8.122], [-5.832, -5.833, 8.122], [-5.832, -1.946, 8.122], [-9.719, -9.719, 8.122], [-1.945, -5.833, 8.122], [-1.945, -1.946, 8.122], [-5.832, -13.606, 8.122], [-9.719, -13.606, 8.122], [-5.833, -11.664, 9.376], [-5.833, -7.777, 9.376], [-5.833, -3.89, 9.376], [-9.719, -11.664, 9.376], [-1.946, -7.777, 9.376], [-1.946, -3.89, 9.376], [-1.946, -0.003, 9.376], [-5.833, -0.003, 9.376], [-7.774, -9.717, 10.712], [-7.774, -5.83, 10.712], [-7.774, -1.943, 10.712], [-3.887, -9.717, 10.712], [-3.887, -5.83, 10.712], [-3.887, -1.943, 10.712], [-7.774, -13.604, 10.712], [-3.887, -13.604, 10.712], [-5.829, -11.659, 12.927], [-5.829, -7.774, 12.927], [-5.829, -3.887, 12.926], [-9.716, -11.661, 12.927], [-1.942, -7.776, 12.927], [-1.942, -3.888, 12.925], [-1.942, 0.001, 12.926], [-5.829, 0.0, 12.926], [-7.772, -9.717, 14.263], [-7.775, -5.83, 14.262], [-7.776, -1.944, 14.26], [-3.885, -9.717, 14.263], [-3.881, -5.83, 14.262], [-3.879, -1.944, 14.261], [-7.768, -13.604, 14.262], [-3.888, -13.604, 14.262], [-7.776, -11.661, 15.518], [-7.768, -7.774, 15.518], [-7.762, -3.887, 15.516], [-3.881, -11.66, 15.518], [-3.889, -7.773, 15.518], [-3.894, -3.887, 15.515], [-3.894, -0.0, 15.515], [0.012, -0.0, 15.516], [-5.829, -9.714, 15.518], [-5.829, -5.829, 15.523], [-5.829, -1.944, 15.524], [-9.715, -9.72, 15.517], [-1.94, -5.833, 15.509], [-1.94, -1.943, 15.505], [-5.827, -13.601, 15.51], [-9.716, -13.606, 15.522], [-5.828, -11.662, 16.772], [-5.828, -7.775, 16.761], [-5.828, -3.887, 16.752], [-9.715, -11.66, 16.761], [-1.941, -7.772, 16.773], [-1.941, -3.886, 16.779], [-1.941, -0.001, 16.779], [-5.828, 0.0, 16.752], [-7.774, -9.724, 18.127], [-7.81, -5.832, 18.135], [-7.823, -1.944, 18.137], [-3.884, -9.71, 18.127], [-3.847, -5.822, 18.119], [-3.832, -1.944, 18.116], [-7.736, -13.612, 18.119], [-3.921, -13.602, 18.134], [-5.799, -6.4, 21.092], [-1.93, -4.13, 21.048], [-5.796, -1.924, 21.103], [-5.808, -10.849, 21.068], [-9.696, -8.548, 21.067], [-5.817, -15.269, 21.049], [-9.687, -12.996, 21.091], [-3.216, -6.346, 22.538], [-7.128, -4.155, 22.523], [-3.21, -1.924, 22.542], [-3.23, -10.781, 22.531], [-7.118, -8.612, 22.531], [-11.015, -15.237, 22.523], [-7.104, -13.049, 22.538], [-8.408, -6.37, 24.767], [-4.521, -4.148, 24.767], [-0.634, -1.927, 24.767], [-8.408, -10.812, 24.767], [-4.521, -8.59, 24.767], [-8.408, -15.254, 24.767], [-4.521, -13.033, 24.767], [-5.817, -6.37, 26.278], [-1.93, -4.148, 26.278], [-5.817, -1.927, 26.278], [-5.817, -10.812, 26.278], [-9.704, -8.59, 26.278], [-5.817, -15.254, 26.278], [-9.704, -13.033, 26.278], [-3.226, -6.37, 28.549], [-7.112, -4.148, 28.549], [-3.226, -1.927, 28.549], [-3.226, -10.812, 28.549], [-7.112, -8.591, 28.549], [-10.999, -15.254, 28.549], [-7.112, -13.033, 28.549], [-8.408, -6.37, 30.059], [-4.521, -4.148, 30.059], [-0.634, -1.927, 30.059], [-8.408, -10.812, 30.059], [-4.521, -8.59, 30.059], [-8.408, -15.254, 30.059], [-4.521, -13.033, 30.059]]}, "notes_on_the_results": {"warnings": ["To fit the cell, the film's area is enlarged by over 5%. The metal's surface energy is that strained film's. The comparison with measurements used unstrained ones, so it doesn't test this one.", "The work to part, the contact angle and any cap on the work of adhesion are the strained film's too. A thick film or a drop would shed the strain, and its values would need a less strained cell."]}, "run_times": ["search of a film's placings with PET-MAD (138 atoms): 86 s on 16 vCPUs (AMD EPYC).", "r²SCAN+rVV10 relaxation of a slab, 5 runs (42 to 138 atoms): 58 to 339 s each on 16 vCPUs (AMD EPYC, Intel Xeon).", "r²SCAN+rVV10 relaxation of a joined cell (138 atoms): 1,472 s on 32 vCPUs (Intel Xeon).", "r²SCAN+rVV10 relaxation of a bare slab, 2 runs (96 atoms): 74 to 138 s each on 16 vCPUs (AMD EPYC).", "r²SCAN+rVV10 relaxation of a bare film in the DFT code, 2 runs (42 atoms): 63 to 90 s each on 16 vCPUs (AMD EPYC).", "r²SCAN+rVV10 single point of a crystal (6 atoms): 7 s on 16 vCPUs (AMD EPYC).", "HSE06 single point of a crystal (6 atoms): 16 s on 16 vCPUs (AMD EPYC).", "r²SCAN+rVV10 single point of a joined cell (138 atoms): 63 s on 32 vCPUs (AMD EPYC).", "r²SCAN+rVV10 relaxation of a metal's crystal and slab, 4 runs (8 atoms): 15 to 89 s each on 16 vCPUs (AMD EPYC, Intel Xeon)."]}